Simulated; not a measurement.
{"defect": "Cl in place of O", "place": "2.3 Å from the electrode's outer plane at interface 1", "stack": "amorphous HfO₂ between TiN(001) electrodes with 5.2 more O per nm²", "series": ["Cl in place of O, in a stack of amorphous HfO₂ between TiN(001) electrodes with 5.2 more O per nm², by its depth", "Impurities in place of O at interface 1, in a stack of amorphous HfO₂ between TiN(001) electrodes with 5.2 more O per nm², by the element", "Cl in place of O at the interface, for amorphous HfO₂ between electrodes, by the electrode"], "model": "The clean cell has 301 atoms and an area of 116 Å², with sides of 10.8 and 10.8 Å. It repeats the electrode and the oxide with no vacuum, so it's a shorted capacitor with two interfaces, whose outer planes of metal are 20.0 Å apart. The electrode is 5 atomic planes of rock-salt TiN(001). It has r²SCAN's lattice. The oxide has 6 O atoms beyond its formula for each interface. So thin a glass lies partly in layers along the electrodes. In r²SCAN this glass's bands lie about 0.3 eV higher in its middle than near its faces, which a charged defect feels, and which the given edges average out. The learned potential PET-MAD melted the oxide and cooled it over 19 ps to its bulk's density, with springs that kept the electrode whole and the layers from mixing. r²SCAN took the lowest of 3 such stacks, tried 14 local disturbances on it (none of the last round lowered it by over 0.06 eV), and relaxed its atoms and period. It is one model, and a real interface has many structures. A barrier comes from a straight line through the oxide's inner potentials, extended towards the metal, though in a glass they can bend. ", "method": "Plane-wave PAW DFT, with waves that fade out about a cutoff of 510 eV and end at 561, a shifted 2×2×1 k-mesh and 0.2 eV of Gaussian smearing, extrapolated to none. The meta-GGA r²SCAN relaxed all the atoms. The screened hybrid HSE06, the meta-GGA LAK and the GGA PBEsol are single points on its structures. Each functional's last run had a search for lower electronic states, and a free spin unless a note says otherwise. A hybrid gives the oxide the widest gap of these, and is the least suited to the metal. The learned potential PET-MAD relaxed 13 starts at this site. r²SCAN relaxed 2 of the resulting forms. Before r²SCAN's lowest form was chosen, another learned potential relaxed 64 distortions of the best so far, which gave no new form to try. The lattice is the clean stack's. Every formation energy includes r²SCAN's step to a 4×4×1 mesh, which is +0.07 eV. The oxide's band edges are its bulk's in the same functional, lined up by the potential at its inner atoms. A glass's lie in the tails of its bands. The cell is neutral, so any charge on the defect comes from the electrodes, whose Fermi level sets it. Every value is for this cell's 8.6 × 10¹³ defects per cm², with no correction to a lone defect. Inside the oxide that density favours smaller charges, lowers a positive defect's levels and raises a negative one's. No value has vibrations or temperature.", "known_errors": "Against 10 measured barriers for electrons, in stacks with stoichiometric interfaces, HSE06 was 1.34 eV off on average (42% of their size), mostly too low. That failed our check, as it did no better between like cases than predicting no change. Against 8 measured barriers for electrons, in stacks with oxidised interfaces, HSE06 was 0.80 eV off on average (25% of their size), mostly too low. That failed our check, as it did no better between like cases than predicting no change. A defect's shift of the barrier had the measured sign in 9 of 9 cases in HSE06, as a median over sites, though 7 of those medians were under 0.1 eV. No formation energy or size of a shift was checked. Where this model's barriers differ from a real gate's, a defect inside the oxide can take another charge there, and its energy differs by about its charge times that. In r²SCAN, doubling the cell's area (at one k-point) lowered the formation energies of charged defects inside the oxide by 0.07 to 0.21 eV in HfO₂ (four cases, averaging 3.5% of their mean size) and by 0.4 to 0.5 eV in SiO₂ (three, 23%). It moved two in amorphous Al₂O₃ by −0.1 and +0.7 eV, the second of which had rebuilt the small cell's glass, and two at an interface by up to 0.06 eV. A harder search, from other random starts, agreed within 0.02 eV in 22 of 23 sampled cases, and lowered one O vacancy in a glass by 1.4 eV (23%). Both used only PET-MAD. Further starts from another learned potential lowered 5 of 50 cases by over 0.1 eV, by a median of 0.4 eV (19%) and up to 4.8, and the method says whether this case had those. No search annealed, so a lower form can still be missed, above all in a glass.", "conventions": "A formation energy exchanges atoms with Cl₂ molecules and O₂ molecules. Edges and peaks count from the Fermi level, and the near atoms' places from the defect, with z rising through the oxide from interface 1 to 2. The barrier runs from the Fermi level to the oxide's conduction edge. The bands' shift fades towards a far electrode because the two are shorted. The barrier's shift follows that of the bands back to the nearer interface, and a positive one raises the electrode's effective work function. A peak is one in the density of Kohn–Sham states on the oxide's atoms near the defect, between −5 and +2.8 eV, and isn't a charge transition level. An orbital of both spins that lay wholly on those atoms would count as two states.", "the_site_in_the_clean_stack_in_r²SCAN": [{"atom": "O287", "bonds_angstrom": ["Ti 1.73", "Hf 2.22"], "bader_charge": -1.1}], "formation_energy_eV": {"HSE06": 1.22, "LAK": 1.38, "r²SCAN": 1.2, "PBEsol": 1.0}, "shift_of_that_barrier_eV": {"HSE06": -0.05, "LAK": -0.04, "r²SCAN": -0.04, "PBEsol": -0.03}, "agreement_of_the_functionals": {"formation_energy": "the same sign in all, with a spread of 0.38 eV, or 32% of its mean size", "shift_of_the_barrier": "the same sign in all, with a spread of 0.02 eV"}, "relaxed_structure": {"r²SCAN": {"bonds_angstrom": {"Cl302": {"Ti129": 2.42, "Hf199": 2.76, "Hf164": 2.99}}, "largest_move_of_a_host_atom_angstrom": {"within 5 Å": 0.54, "beyond": 0.11}, "near_atoms_angstrom": {"Cl302": [0.0, 0.0, 0.0], "Ti129": [-0.02, 0.03, -2.42], "Hf199": [-0.6, 2.43, 1.17], "O212": [0.37, -1.69, 2.23], "O294": [-2.36, 1.7, -0.19], "Hf164": [0.15, -2.91, 0.66], "O188": [1.39, 2.65, -0.29], "O192": [2.18, -0.32], "O220": [-1.61, -2.63, -0.44], "O145": [0.68, 1.42, 2.72], "O209": [-1.78, 1.18, 2.31], "N121": [2.08, 0.44, -2.37], "N127": [0.4], "N111": [-0.36, -2.45], "N122": [-0.43, 2.11, -2.42], "O216": [3.08, -0.17, 1.5], "O283": [-2.6, -1.42, 1.74]}}}, "electrons": {"HSE06": {"those_edges_as_the_layer_of_defects_shifts_them_eV": {"valence": -2.84, "conduction": 2.72}, "peaks_that_it_adds_in_that_gap": "none found", "bader_electrons_gained_by_the_electrode": 0.36, "bader_charges": {"Cl302": -0.7, "Ti129": 2.01}, "their_changes_from_the_clean_stack": {"Ti129": -0.1, "Hf199": -0.04, "Hf164": 0.01}, "spin_on_the_near_atoms_muB": 0.0, "shift_of_the_oxide's_bands_eV_by_distance_from_that_interface": {"5 Å": -0.05, "8 Å": -0.04, "10 Å": -0.03, "13 Å": -0.03, "16 Å": -0.02}}, "LAK": {"those_edges_as_the_layer_of_defects_shifts_them_eV": {"valence": -2.2}, "peaks_that_it_adds_in_that_gap": "none found", "bader_electrons_gained_by_the_electrode": 0.36, "bader_charges": {"Cl302": -0.72, "Ti129": 2.02}, "their_changes_from_the_clean_stack": {"Ti129": -0.08, "Hf199": -0.04, "Hf164": 0.01}, "spin_on_the_near_atoms_muB": 0.0, "shift_of_the_oxide's_bands_eV_by_distance_from_that_interface": {"5 Å": -0.04, "8 Å": -0.03, "10 Å": -0.02, "13 Å": -0.02, "16 Å": -0.02}}, "r²SCAN": {"those_edges_as_the_layer_of_defects_shifts_them_eV": {"valence": -2.11, "conduction": 2.33}, "peaks_that_it_adds_in_that_gap": "none found", "bader_electrons_gained_by_the_electrode": 0.36, "bader_charges": {"Cl302": -0.7, "Ti129": 1.95, "Hf199": 2.72, "Hf164": 2.72}, "their_changes_from_the_clean_stack": {"Ti129": -0.1, "Hf199": -0.04, "Hf164": 0.01}, "spin_on_the_near_atoms_muB": 0.0, "shift_of_the_oxide's_bands_eV_by_distance_from_that_interface": {"5 Å": -0.04, "8 Å": -0.03, "10 Å": -0.02, "13 Å": -0.02, "16 Å": -0.02}}, "PBEsol": {"those_edges_as_the_layer_of_defects_shifts_them_eV": {"valence": -1.85, "conduction": 2.04}, "peaks_that_it_adds_in_that_gap": "none found", "bader_electrons_gained_by_the_electrode": 0.33, "bader_charges": {"Cl302": -0.66, "Ti129": 1.84, "Hf199": 2.6, "Hf164": 2.61}, "their_changes_from_the_clean_stack": {"Ti129": -0.1, "Hf199": -0.04, "Hf164": 0.01}, "spin_on_the_near_atoms_muB": 0.0, "shift_of_the_oxide's_bands_eV_by_distance_from_that_interface": {"5 Å": -0.04, "8 Å": -0.03, "10 Å": -0.02, "13 Å": -0.02, "16 Å": -0.01}}}, "run_times": ["search of the defect's forms with the learned potential PET-MAD (301 atoms): 164 s on 16 vCPUs (Intel Xeon).", "relaxation with r²SCAN, 3 runs (301 atoms): 154 to 646 s each on 16 vCPUs (AMD EPYC, Intel Xeon).", "single point with r²SCAN, 4 runs (301 atoms): 286 to 1,179 s each on 32 vCPUs (AMD EPYC, Intel Xeon).", "relaxations with a learned potential, and not DFT (301 atoms): 12 s on one shared H100.", "single point with HSE06, 2 runs (301 atoms): 254 to 258 s each on one H200.", "single point with LAK, 2 runs (301 atoms): 704 to 991 s each on 32 vCPUs (AMD EPYC).", "single point with PBEsol, 2 runs (301 atoms): 631 to 1,171 s each on 32 vCPUs (AMD EPYC, Intel Xeon)."]}